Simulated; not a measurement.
{"formula": "CsCl", "space_group": "Pm-3m", "property": "a U for most anions' p and metals' d shells, and the gap", "method": {"name": "ACBN0, starting from the crystal as relaxed in r²SCAN+rVV10", "program": "Octopus 16.4; Quantum ESPRESSO 7.5", "run_in": "PBEsol+U by ACBN0", "as_run": ["Octopus calculated a U, less its J, for each shell below, from its own orbitals and occupations by ACBN0, self-consistently in PBEsol, without spin or spin–orbit coupling and with no atom moved."], "by_quantity": ["band gap: PBEsol with ACBN0's U's"], "in_general": "ACBN0 gives most anions' p shells and most metals' filled or filling d shells a U, from their Hartree–Fock energy, self-consistently in PBEsol without spin–orbit coupling. Its orbitals aren't orthogonalised, which can change gaps by 1 eV. A magnet starts from its ground state's order, and its orbitals' states aren't searched. On 67 crystals, four magnetic, our tests missed measured gaps by 0.5 eV on average, and by up to 2.4. Octopus calculates the U's and the bands, and Quantum ESPRESSO checks the gap with the same U's. Our own scripts read the gaps from them."}, "notes": ["Octopus calculated a U, less its J, for each shell below, from its own orbitals and occupations by ACBN0, self-consistently in PBEsol, without spin or spin–orbit coupling and with no atom moved.", "Hubbard U: Cl 3p 5.19 eV. No other shell gets one. A state counts towards a U by its share on that shell, so the U is smaller, often by half, where the shell's band mixes with another.", "The band edges were sought on the k-mesh, and at the ground state's own edges and nearest valleys."], "values": {"band_gap_by_ACBN0_in_eV": 7.15, "mean_U_of_the_most_electronegative_anion's_p_shell_by_ACBN0_in_eV": 5.2}, "structure": {"cell": {"a": 4.085}, "sites": [["Cs", "1a", 0, 0, 0], ["Cl", "1b", 0.5, 0.5, 0.5]], "relaxed_in": "r²SCAN+rVV10", "starting_structure": "a measured one from the Crystallography Open Database"}, "notes_on_the_results": {"notes": ["Band gap: those U's give 7.15 eV (Quantum ESPRESSO, which checks it, gives 7.17 eV). It is direct. In plain PBEsol, on the same structure, the gap is 5.17 eV."]}, "run_times": {"this_calculation": ["Octopus, PBEsol ACBN0 self-consistent DFT+U ground state with a second run without U (2 atoms, 4×4×4 k-mesh, 24×24×24 real-space grid): 55 s on 16 vCPUs (Intel Xeon)."]}}